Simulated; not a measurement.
{"material": "amorphous Zn₄₁Ga₃₂In₂₇ oxide", "nominal_atomic_percent": {"Ga": 13.94, "In": 11.76, "O": 56.43, "Zn": 17.86}, "how_its_cells_were_made": "The learned potential PET-MAD-S 1.6 cooled 6 melts of about 101 atoms (starting temperature 3000 to 3600 K) at 65 to 79 K/ps, with its pressure corrected to DFT's, to 45% of their starting temperature, and then to 300 K in a few ps. VASP, in r²SCAN+rVV10 without spin, then relaxed each glass's atoms and volume at 0 K. Springs kept the hot anions from pairing. So fast a quench leaves more disorder than a real glass has, and the composition may really crystallise or unmix.", "cell": "Number 1 of 6. One cell's values scatter about the glass's.", "atoms_in_the_cell": {"Ga": 14, "In": 12, "O": 57, "Zn": 18}, "structure": {"method": "A learned potential's quench, last relaxed in r²SCAN+rVV10 by our DFT code.", "cubic_cell_side_angstrom": 10.858, "positions_angstrom": {"Ga": [[6.56, 6.61, 6.48], [3.92, 6.45, 3.81], [9.12, 3.05, 7.55], [3.04, 3.11, 1.87], [8.8, 3.04, 4.34], [5.27, 0.73, 2.88], [2.1, 7.1, 6.27], [7.38, 5.45, 3.81], [1.21, 2.27, 6.95], [4.47, 6.18, 0.71], [0.88, 10.08, 2.39], [0.05, 1.86, 2.0], [7.52, 5.1, 0.82], [4.27, 8.72, 9.27]], "In": [[5.05, 3.78, 4.68], [2.63, 0.83, 4.45], [0.01, 4.56, 0.48], [7.97, 8.97, 4.73], [4.12, 5.96, 8.26], [9.52, 7.56, 1.86], [9.67, 10.23, 10.34], [4.51, 9.29, 5.82], [4.45, 1.02, 7.79], [2.37, 0.29, 10.82], [1.16, 4.39, 4.26], [8.19, 2.41, 10.36]], "O": [[10.01, 2.69, 0.64], [8.95, 5.14, 10.52], [8.61, 10.69, 5.65], [1.71, 2.54, 5.18], [7.76, 3.98, 8.38], [3.21, 2.2, 0.21], [5.58, 5.74, 3.73], [1.24, 3.56, 2.23], [8.44, 2.38, 6.01], [0.74, 10.58, 9.62], [3.32, 7.71, 4.98], [7.93, 0.43, 0.3], [5.41, 2.37, 6.23], [6.24, 8.14, 5.47], [9.96, 4.44, 4.4], [4.91, 10.76, 1.27], [3.7, 7.26, 2.11], [5.97, 10.53, 6.93], [5.33, 5.25, 6.6], [4.21, 7.99, 7.58], [5.75, 1.66, 9.39], [4.19, 10.29, 3.83], [1.15, 8.55, 6.93], [3.21, 4.77, 4.07], [4.14, 2.23, 3.24], [9.6, 8.05, 5.56], [4.59, 4.15, 9.08], [7.11, 7.16, 8.17], [8.98, 8.29, 0.0], [9.15, 1.62, 8.74], [8.95, 9.49, 8.39], [8.21, 8.99, 2.73], [2.6, 2.08, 8.11], [6.91, 0.65, 3.61], [0.38, 8.34, 2.82], [2.34, 5.65, 7.32], [8.31, 5.87, 2.31], [10.27, 10.83, 1.51], [3.16, 10.84, 6.37], [7.91, 5.89, 5.48], [10.02, 6.28, 7.73], [7.11, 3.61, 3.84], [2.24, 9.39, 1.2], [0.98, 10.37, 4.27], [3.78, 7.11, 10.11], [10.85, 3.6, 7.32], [0.3, 0.66, 6.78], [0.3, 6.37, 1.24], [4.1, 4.46, 1.14], [1.43, 4.65, 9.88], [9.75, 1.7, 3.48], [3.45, 10.35, 9.17], [0.89, 6.38, 5.03], [1.73, 0.99, 2.18], [6.85, 3.41, 0.69], [6.01, 9.21, 9.73], [6.27, 6.39, 0.38]], "Zn": [[10.32, 0.53, 4.96], [10.11, 8.2, 7.49], [1.64, 10.28, 7.79], [2.74, 3.38, 9.49], [0.45, 8.47, 4.77], [6.94, 1.03, 5.66], [6.07, 0.13, 10.57], [1.75, 7.47, 1.54], [9.86, 6.01, 5.7], [9.34, 0.24, 7.42], [8.3, 0.05, 2.26], [7.21, 7.86, 10.39], [5.12, 3.11, 10.68], [8.45, 5.81, 8.76], [7.03, 9.24, 7.96], [3.97, 9.26, 2.13], [5.98, 3.61, 7.71], [0.67, 5.24, 8.25]]}}, "density": {"method": "The volume that VASP's r²SCAN+rVV10 gave after the learned potential's quench.", "known_error": "It was 4% from the measured density (root mean square) in 45 oxide glasses and dense films.", "g_per_cm3": 5.76}, "thermal_conductivity": {"method": "Calculated by the harmonic theory of Allen and Feldman, in r²SCAN+rVV10 without spin, by our plane-wave PAW DFT code. That relaxed the cell's atoms again at its volume, to 0.003 eV/Å, and found its force constants by perturbation theory, at 500 eV and Γ. They were interpolated to 4×4×4 wavevectors, with the long-ranged forces of the Born charges. A mode's diffusivity sums its couplings to the others by the heat flux, and we gave that sum's delta function a Gaussian's standard deviation of 0.95 meV, which is four spacings of the lower half of the modes. The modes have Bose–Einstein statistics, and the structure is frozen at every temperature. Anharmonicity, the long free paths of sound waves, any electrons' heat and a film's interfaces are left out.", "known_error": "It usually reads low, and it failed its check on films. For about 55 bulk oxide glasses at room temperature, it gave a median 0.8 of the measured value, and 0.65 to 1.1 for eight in ten. About a quarter of those were measured as diffusivities, which we multiplied by our own heat capacities. For 19 oxide and nitride films the median was 0.8 too, but that range was 0.5 to 1.6, and it predicted the changes between one laboratory's films no better than assuming none. In–Zn and In–Ga–Zn oxides read 0.45 to 0.75, and no oxide of Hf or Zr could be checked. Other temperatures are nearly unchecked, and the cold values can be much lower still, as Si₃N₄'s was at 100 K.", "at_300_k_w_per_m_k": 0.806, "along_x_y_and_z_at_300_k_w_per_m_k": [0.798, 0.853, 0.765], "by_temperature_w_per_m_k": {"100 K": 0.489, "150 K": 0.622, "200 K": 0.708, "250 K": 0.766, "300 K": 0.806, "400 K": 0.854, "500 K": 0.88, "600 K": 0.895}}, "dielectric_response": {"method": "Perturbation theory in r²SCAN+rVV10 by our DFT code, on a shifted 2×2×2 mesh, with the ions' part from the harmonic modes at Γ. One soft mode can dominate that part in a cell.", "known_error": "These weren't themselves checked against measurements. In 356 oxide cells both constants were a median 2% above those of a method in VASP, whose static constant erred by about 25% against measured oxides. That one was 1.6 to 1.8 times too high for five of nine films with much La or Zr, and only 0.4 to 0.6 of the four highest measured constants, those of Nb₂O₅, SrTa₂O₆, LaLuO₃ and a bismuth borate.", "electronic_dielectric_constant": 4.02, "static_dielectric_constant": 14.6, "mean_born_charges_e": {"Ga": 2.83, "In": 3.22, "O": -2.05, "Zn": 2.13}}, "run_times": ["r²SCAN+rVV10 relaxation, perturbation theory with a field and Allen–Feldman sums in our DFT code (101 atoms): 447 s on 16 vCPUs (AMD EPYC)."]}